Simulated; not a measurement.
{"formula": "CsRbTeSe", "space_group": "P3m1", "property": "spin–orbit splittings at the band edges", "method": {"name": "r²SCAN with spin–orbit coupling", "program": "dft", "known_error": "In our tests on 11 semiconductors with no atom heavier than tellurium, r²SCAN's split-off energies were typically 5% under the measured ones (in Carrier and Wei, arXiv:cond-mat/0403409), while its gaps are usually too narrow, and its spin splittings have had only one test against measurement (Sakano et al., arXiv:1205.3005)."}, "notes": ["The bands, and so the gap, were made self-consistent with spin–orbit coupling, with no atom moved.", "The remaining notes are on the crystal's structure and ground state.", "Without spin–orbit coupling, a narrow gap in r²SCAN+rVV10 of a compound of Sb, Te, Hg or Tl can be too wide as well as too narrow.", "With spin–orbit coupling a gap in r²SCAN+rVV10 is usually too narrow, so it needn't be nearer the real one than the gap without."], "structure": {"cell": {"a": 5.71, "c": 6.335}, "sites": [["Cs", "1a", 0, 0, 0], ["Rb", "1b", "1/3", "2/3", 0.4455], ["Te", "1c", "2/3", "1/3", 0.6779], ["Se", "1c", "2/3", "1/3", 0.2662]], "relaxed_in": "r²SCAN+rVV10", "starting_structure": "a calculated one from the Alexandria database"}, "values": {"r²SCAN_gap_without_the_coupling_eV": 0.94, "r²SCAN_gap_with_the_coupling_eV": 0.76, "valence_top_at": "Γ", "conduction_bottom_at": "A", "valence_spin_splitting_meV": 0, "valence_spin_splitting_coefficient_α_eV_Å": "under 0.05", "conduction_spin_splitting_meV": 0, "conduction_spin_splitting_coefficient_α_eV_Å": "under 0.05"}, "ground_state": {"method": "r²SCAN+rVV10", "program": "dft", "energy_above_hull_meV_per_atom": 37, "magnetic_order": "none"}, "notes_on_the_results": {"notes": ["Without the coupling, neither edge is a threefold level that lies clear of the other bands, so no split-off energy is given.", "Spins at the valence edge: the band's two branches lie within 1 meV of each other. Near Γ they have no splitting that is linear in k, or one with a coefficient under 0.05 eV Å. The fit gives about 0.006, which is too small to be resolved here.", "Spins at the conduction edge: the band's two branches lie within 1 meV of each other. Near A they have no splitting that is linear in k, or one with a coefficient under 0.05 eV Å. The fit gives about 0.016, which is too small to be resolved here."]}, "run_times": {"this_property": ["r²SCAN single point, 2 runs (4 atoms): 5 s (4×4×4 k-mesh) and 11 s (288 k-points) on 4 vCPUs (Intel Xeon).", "r²SCAN single point with band energies, 2 runs (4 atoms, 144 k-points): 16 s (bands at 125 k-points) and 22 s (bands at 17 k-points) on 4 vCPUs (Intel Xeon).", "r²SCAN+SOC single point with band energies (4 atoms, 5×5×5 k-mesh, with a search for the band edges over many further k-points): 19 s on 16 vCPUs (Intel Xeon).", "Together these used 8.7 vCPU-minutes."]}}